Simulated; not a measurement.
{"material": "amorphous SiO₂/largely crystalline HfO₂ with an oxide layer of 50% Sc and 50% W", "family": "dipole layers between amorphous silica and largely crystalline hafnia", "design": {"dopant": "W", "codopant": "Sc", "share": 50}, "added_cations_1e14_per_cm2": {"Sc": 3.63, "W": 3.63}, "method": "Learned potentials made this structure. NEP89 quenched the two films, and PET-MAD relaxed them, and then, with every mass set to 25 u, melted the middle of the stack at 5000 K, held it at 3200 K for 4.5 ps, cooled it to 1400 K in 9 ps and then to 100 K, and relaxed it. r²SCAN at 500 eV (PAW, Γ point, dipole correction) then relaxed it for up to 12 steps, towards 0.12 eV/Å. Atoms tagged 0 stayed where the potentials put them, and those tagged 2 moved as one body. The undoped stacks' and crystalline oxides' values were calculated beforehand in the DFT code, with the same PAW files. A threshold shift is the vacuum step of a blank, which is the same stack with a layer of HfO₂, less this stack's.", "check_against_measurements": "This method missed its check: for six elements, differences between mean shifts were 0.32 V off, where 0.25 was allowed and predicting no change gives 0.44. That supports a large change's direction, and not its size. The other quantities are unchecked. Measured with Sc alone, in other stacks: −0.05 V for a whole film of its oxide, with fixed charge taken out (Adachi et al., ECS Transactions 11(4), 157, 2007). No measured shift was compared for W.", "limits": "There is no silicon channel, gate metal or fixed charge, and the layer was put at the interface by hand. The potentials have no explicit long-range electrostatics. PET-MAD's energies favour large dipoles more than r²SCAN's do, so it probably exaggerates differences between layers. The slab's free faces can set its gap. The melt's height is fixed by an assumed volume for each oxide, which the added thickness mostly repeats.", "note": "This is one small glass. Its step scatters from glass to glass by 0.6 to 1.2 V, depending on the layer, so only the mean of many is a prediction. A state's shares are as the DFT code divides it among the atoms, and another division would give other shares.", "zero_of_the_shifts": "The blank only adds HfO₂ to HfO₂, which should shift nothing, yet its vacuum step lies 0.26 ± 0.05 V from that of the stack with no layer, for an unknown cause. So the zero of these shifts is unsure by about that much, and those from the blank were mostly more negative than the measured ones. This layer's mean shift is negative from the blank and positive from the stack with no layer, so the calculation doesn't show which way it moves a threshold.", "threshold_shift_of_all_cells_V": {"mean": -0.121, "standard_error": 0.074, "cells": 128, "mean_from_the_stack_with_no_layer": 0.144}, "r2SCAN": {"vacuum_step_hafnia_less_silica_eV": -1.121, "slab_gap_eV": 3.748, "highest_filled_state_shares": {"Si": 0.0, "O": 0.95, "Hf": 0.05, "Sc": 0.0, "W": 0.0}, "lowest_empty_state_shares": {"Si": 0.01, "O": 0.36, "Hf": 0.03, "Sc": 0.08, "W": 0.52}, "threshold_shift_V": -1.184, "largest_force_left_eV_per_angstrom": 0.086, "dopants": {"Sc": {"effective_coordination_number": 4.51, "oxygen_bond_angstrom": 2.04, "share_of_its_oxygens_on_Si": 0.21, "share_of_its_oxygens_on_Hf": 0.47}, "W": {"effective_coordination_number": 4.06, "oxygen_bond_angstrom": 1.796, "share_of_its_oxygens_on_Si": 0.24, "share_of_its_oxygens_on_Hf": 0.24}}, "Si_O_Si_bridges": 43, "oxygens_on_one_Si": 10, "O_O_bonds": 0}, "structure_from_the_learned_potentials": {"cell_angstrom": [10.5, 10.5, 30.0], "elements": "Si O Si Si Si O O Si O O Si O O O O O Si O Si O O O O Si O Si Si O O O O Si O O O Si Si Si O O O Si Si Si Si O Si O O O O O O Si O O Si O O O O O O O O O Si O O Si O O Hf Hf O O O O Hf O Hf O O O O O O O Hf O O O O Hf Hf O O O Hf Hf O O Hf Hf O O O Hf O O O O O O O Hf Hf O Hf O O O O O O O O Hf O Hf O Hf Hf O O Hf O Hf O Hf O Hf Hf O Sc O O O W O O O O O W O O O O Sc O O O Sc Sc W O O O W", "tags": "00010100000110000111010101100011010000111011011010101100001101001110101121222121112211121121222212212221221122112221221111221112121121122122111111111111111111111111111111", "positions_angstrom": [[4.517, 4.554, 6.315], [3.075, 4.313, 7.009], [4.161, 9.939, 6.333], [6.155, 9.054, 11.925], [8.043, 7.101, 6.398], [4.187, 0.737, 10.35], [4.951, 3.144, 5.659], [3.866, 0.668, 8.813], [1.1, 3.578, 8.676], [8.564, 9.489, 8.764], [5.426, 1.963, 6.676], [9.242, 0.124, 10.985], [8.637, 0.186, 13.518], [9.339, 2.092, 8.404], [1.422, 2.11, 6.568], [8.844, 5.83, 5.802], [1.598, 0.598, 7.149], [4.799, 8.424, 11.214], [4.31, 0.625, 11.944], [7.429, 8.726, 11.006], [9.036, 8.365, 6.46], [6.978, 4.239, 11.439], [6.899, 2.22, 7.242], [9.308, 5.118, 17.222], [2.257, 0.732, 8.627], [5.611, 5.153, 11.216], [8.812, 9.218, 10.309], [7.51, 6.721, 7.896], [4.508, 1.939, 8.03], [8.569, 0.456, 6.507], [9.591, 3.747, 13.079], [0.53, 7.996, 11.803], [5.689, 4.797, 7.422], [3.843, 4.172, 17.034], [2.621, 10.382, 6.113], [6.006, 6.187, 8.195], [9.541, 4.578, 6.517], [8.461, 1.982, 7.022], [4.194, 4.352, 11.337], [5.744, 5.925, 9.799], [10.016, 8.145, 10.525], [9.264, 9.726, 7.297], [3.31, 3.542, 12.438], [5.304, 7.071, 13.777], [1.624, 3.633, 7.123], [0.27, 1.537, 12.493], [9.867, 0.194, 12.476], [5.227, 0.574, 5.861], [6.251, 8.354, 13.393], [0.638, 4.596, 6.258], [1.723, 3.641, 12.105], [5.017, 7.252, 7.474], [8.251, 6.111, 13.642], [3.424, 8.452, 12.127], [9.304, 4.631, 8.151], [4.519, 5.859, 5.324], [5.155, 7.275, 5.847], [0.322, 10.137, 7.341], [0.252, 9.351, 12.728], [3.295, 10.021, 12.563], [6.736, 7.377, 5.463], [9.851, 5.948, 15.991], [4.384, 8.617, 5.426], [4.37, 9.854, 7.972], [0.218, 6.73, 12.698], [9.966, 3.416, 10.639], [0.199, 3.088, 12.055], [8.979, 3.137, 6.0], [2.096, 8.021, 11.327], [10.008, 3.449, 9.036], [3.894, 2.043, 12.56], [7.716, 4.839, 17.388], [3.719, 2.904, 23.155], [1.995, 6.514, 20.546], [8.962, 1.493, 22.67], [3.721, 1.532, 24.63], [1.971, 4.022, 22.853], [3.757, 0.111, 20.818], [0.22, 2.907, 23.151], [5.251, 2.531, 18.954], [5.465, 1.248, 20.544], [0.399, 8.764, 17.32], [5.467, 1.493, 22.669], [3.716, 6.792, 24.601], [1.961, 2.633, 19.084], [0.271, 7.907, 20.94], [7.072, 2.611, 20.95], [1.974, 9.279, 22.841], [5.534, 6.465, 20.494], [5.44, 7.725, 18.765], [7.219, 4.352, 24.674], [2.028, 7.871, 18.992], [3.716, 4.35, 24.676], [0.222, 8.162, 23.122], [5.467, 5.5, 24.239], [8.968, 4.019, 22.859], [0.224, 5.376, 20.911], [3.725, 9.588, 24.66], [8.972, 0.237, 24.247], [0.221, 9.275, 19.327], [5.467, 4.02, 22.863], [0.221, 4.352, 24.668], [7.222, 8.158, 23.126], [3.634, 3.89, 19.359], [0.218, 6.792, 24.593], [5.465, 6.747, 22.647], [4.347, 1.699, 15.883], [9.023, 6.6, 20.479], [5.476, 9.276, 22.844], [1.971, 6.752, 22.643], [9.515, 0.438, 18.773], [5.85, 0.141, 12.169], [7.216, 1.534, 24.631], [0.223, 9.59, 24.66], [0.221, 1.533, 24.621], [9.005, 1.339, 20.578], [3.723, 8.159, 23.123], [7.216, 6.792, 24.602], [7.008, 3.73, 18.973], [3.783, 7.906, 20.915], [8.895, 8.205, 19.169], [8.587, 8.454, 15.057], [8.963, 6.748, 22.644], [7.226, 9.589, 24.665], [7.359, 5.365, 20.333], [3.724, 2.643, 21.018], [0.275, 2.64, 21.031], [1.971, 5.5, 24.232], [9.456, 0.664, 15.914], [7.216, 2.906, 23.156], [1.441, 7.965, 15.059], [7.091, 9.091, 19.076], [8.969, 5.5, 24.234], [9.728, 5.713, 18.706], [7.09, 7.865, 20.933], [5.474, 0.238, 24.248], [1.975, 1.496, 22.668], [0.36, 3.987, 19.406], [8.971, 9.277, 22.842], [1.974, 0.238, 24.246], [1.97, 10.382, 19.089], [1.946, 1.248, 20.593], [3.644, 9.235, 19.305], [3.776, 5.361, 20.805], [9.26, 1.921, 17.441], [7.37, 9.778, 17.169], [5.336, 5.104, 18.836], [3.761, 7.484, 13.392], [7.896, 4.505, 13.092], [5.741, 5.945, 12.64], [1.764, 2.634, 15.756], [3.541, 4.062, 13.984], [6.504, 0.384, 15.117], [5.446, 6.577, 15.281], [3.38, 3.149, 15.626], [7.304, 2.163, 17.489], [2.017, 5.135, 19.047], [2.951, 6.568, 16.904], [8.961, 2.978, 19.331], [10.032, 7.154, 14.511], [3.317, 9.279, 17.032], [10.213, 3.72, 17.312], [5.325, 10.385, 18.801], [4.872, 6.2, 17.105], [5.897, 0.884, 17.025], [1.996, 8.112, 16.735], [0.186, 0.121, 20.934], [7.286, 0.106, 20.419], [7.031, 3.718, 14.33], [8.13, 10.151, 15.293]]}, "structure_after_r2SCAN": {"cell_angstrom": [10.5, 10.5, 30.0], "elements": "Si O Si Si Si O O Si O O Si O O O O O Si O Si O O O O Si O Si Si O O O O Si O O O Si Si Si O O O Si Si Si Si O Si O O O O O O Si O O Si O O O O O O O O O Si O O Si O O Hf Hf O O O O Hf O Hf O O O O O O O Hf O O O O Hf Hf O O O Hf Hf O O Hf Hf O O O Hf O O O O O O O Hf Hf O Hf O O O O O O O O Hf O Hf O Hf Hf O O Hf O Hf O Hf O Hf Hf O Sc O O O W O O O O O W O O O O Sc O O O Sc Sc W O O O W", "tags": "00010100000110000111010101100011010000111011011010101100001101001110101121222121112211121121222212212221221122112221221111221112121121122122111111111111111111111111111111", "positions_angstrom": [[4.517, 4.554, 6.315], [3.075, 4.313, 7.009], [4.161, 9.939, 6.333], [6.214, 9.253, 11.927], [8.043, 7.101, 6.398], [4.164, 0.826, 10.351], [4.951, 3.144, 5.659], [3.866, 0.668, 8.813], [1.1, 3.578, 8.676], [8.564, 9.489, 8.764], [5.426, 1.963, 6.676], [9.308, 0.258, 10.93], [8.691, 0.588, 13.477], [9.339, 2.092, 8.404], [1.422, 2.11, 6.568], [8.844, 5.83, 5.802], [1.598, 0.598, 7.149], [4.864, 8.624, 11.206], [4.386, 0.811, 11.942], [7.514, 8.859, 11.073], [9.036, 8.365, 6.46], [7.128, 4.468, 11.52], [6.899, 2.22, 7.242], [9.376, 5.752, 17.229], [2.257, 0.732, 8.627], [5.729, 5.323, 11.264], [8.869, 9.325, 10.317], [7.51, 6.721, 7.896], [4.508, 1.939, 8.03], [8.569, 0.456, 6.507], [9.818, 3.988, 13.082], [0.614, 8.19, 11.797], [5.689, 4.797, 7.422], [3.849, 4.728, 17.03], [2.621, 10.382, 6.113], [6.006, 6.187, 8.195], [9.541, 4.578, 6.517], [8.461, 1.982, 7.022], [4.328, 4.51, 11.365], [5.807, 6.01, 9.802], [10.083, 8.265, 10.532], [9.264, 9.726, 7.297], [3.399, 3.724, 12.431], [5.338, 7.292, 13.757], [1.624, 3.633, 7.123], [0.394, 1.683, 12.412], [9.895, 0.407, 12.434], [5.227, 0.574, 5.861], [6.256, 8.605, 13.416], [0.638, 4.596, 6.258], [1.835, 3.792, 12.002], [5.017, 7.252, 7.474], [8.434, 6.415, 13.564], [3.492, 8.662, 12.125], [9.304, 4.631, 8.151], [4.519, 5.859, 5.324], [5.155, 7.275, 5.847], [0.322, 10.137, 7.341], [0.186, 9.507, 12.747], [3.41, 10.212, 12.628], [6.736, 7.377, 5.463], [9.937, 6.598, 16.017], [4.384, 8.617, 5.426], [4.37, 9.854, 7.972], [0.417, 6.959, 12.763], [9.982, 3.495, 10.637], [0.314, 3.243, 12.017], [8.979, 3.137, 6.0], [2.157, 8.326, 11.291], [10.008, 3.449, 9.036], [3.989, 2.232, 12.558], [7.789, 5.456, 17.39], [3.792, 3.538, 23.142], [2.065, 7.146, 20.534], [9.035, 2.127, 22.657], [3.794, 2.166, 24.617], [2.044, 4.656, 22.84], [3.836, 0.737, 20.796], [0.293, 3.541, 23.138], [5.316, 3.145, 18.951], [5.542, 1.87, 20.535], [0.482, 9.405, 17.312], [5.54, 2.127, 22.656], [3.789, 7.426, 24.588], [2.025, 3.252, 19.082], [0.36, 8.539, 20.921], [7.144, 3.246, 20.928], [2.047, 9.913, 22.828], [5.603, 7.084, 20.483], [5.515, 8.327, 18.752], [7.292, 4.986, 24.661], [2.11, 8.485, 18.957], [3.788, 4.984, 24.663], [0.295, 8.796, 23.109], [5.54, 6.134, 24.226], [9.04, 4.653, 22.846], [0.289, 6.004, 20.905], [3.798, 10.222, 24.647], [9.045, 0.871, 24.234], [0.285, 9.909, 19.309], [5.54, 4.654, 22.851], [0.294, 4.986, 24.655], [7.295, 8.792, 23.113], [3.697, 4.505, 19.363], [0.291, 7.426, 24.58], [5.538, 7.381, 22.634], [4.378, 2.207, 15.961], [9.102, 7.224, 20.472], [5.549, 9.91, 22.831], [2.044, 7.386, 22.63], [9.589, 1.072, 18.756], [5.941, 0.352, 12.099], [7.289, 2.168, 24.618], [0.296, 10.224, 24.647], [0.294, 2.167, 24.608], [9.081, 1.972, 20.56], [3.796, 8.793, 23.11], [7.289, 7.426, 24.589], [7.078, 4.333, 18.96], [3.848, 8.539, 20.898], [8.97, 8.835, 19.174], [8.659, 8.956, 15.056], [9.036, 7.382, 22.631], [7.299, 10.223, 24.652], [7.431, 6.004, 20.309], [3.793, 3.268, 21.012], [0.341, 3.272, 21.017], [2.043, 6.134, 24.219], [9.488, 1.233, 15.882], [7.289, 3.54, 23.144], [1.531, 8.569, 15.058], [7.161, 9.698, 19.096], [9.042, 6.134, 24.221], [9.798, 6.353, 18.705], [7.149, 8.5, 20.923], [5.547, 0.872, 24.235], [2.048, 2.13, 22.655], [0.43, 4.614, 19.399], [9.044, 9.911, 22.829], [2.047, 0.872, 24.233], [2.043, 11.001, 19.093], [2.016, 1.871, 20.586], [3.715, 9.86, 19.29], [3.854, 5.991, 20.801], [9.348, 2.538, 17.396], [7.462, 10.343, 17.163], [5.399, 5.701, 18.835], [3.786, 7.654, 13.361], [8.131, 4.772, 13.11], [5.817, 6.199, 12.624], [1.77, 3.073, 15.874], [3.556, 4.323, 13.955], [6.571, 0.896, 15.09], [5.506, 6.814, 15.257], [3.37, 3.62, 15.688], [7.38, 2.747, 17.495], [2.088, 5.76, 19.057], [3.05, 7.188, 16.902], [9.036, 3.6, 19.306], [10.146, 7.691, 14.467], [3.384, 9.909, 17.007], [10.284, 4.361, 17.304], [5.415, 10.989, 18.798], [4.936, 6.747, 17.114], [5.997, 1.444, 17.009], [2.074, 8.726, 16.737], [0.252, 0.75, 20.925], [7.366, 0.737, 20.412], [7.316, 4.039, 14.411], [8.193, 10.657, 15.3]]}, "run_times": ["melt and quench of 2 cells with the learned potential PET-MAD, 64 runs (170 atoms): 4,254 to 5,451 s each on 4 vCPUs (AMD EPYC).", "r²SCAN relaxation, 128 runs (170 atoms): 150 to 1,060 s each on 16 vCPUs (AMD EPYC, Intel Xeon).", "HSE06 single point, 4 runs (170 atoms): 448 to 1,343 s each on 16 vCPUs (AMD EPYC, Intel Xeon)."]}